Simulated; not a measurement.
{"formula": "Ag2SiS3", "space_group": "P2_1/c", "property": "vacancy", "of": {"defect": "S vacancy", "charge": 0}, "method": {"name": "r²SCAN supercell, relaxed in a fixed cell", "program": "dft", "known_error": "In 25 pure metals the vacancy's energy was 0.3 eV from the measured one on average and up to 1.1 eV off, and five vacancies other than O's in compounds with a gap were 0.2 to 1.1 eV too low; no alloy or metallic compound was checked, and of magnetic compounds only two oxides, whose O vacancies were 0.3 and 0.9 eV too high."}, "notes": ["Only the neutral defect was calculated, though in a crystal with a gap a charged one may cost less.", "An element's sites are numbered in the order in which the structure lists them.", "The remaining notes are on the crystal's structure and ground state.", "r²SCAN puts Cu's and Ag's filled d levels too high, so such a compound's gap is typically 0.6 to 1.1 eV too narrow, and can close."], "caution": "The crystal's structure or ground state is in some doubt; see the notes after the results.", "structure": {"cell": {"a": 6.64, "b": 6.655, "c": 13.234, "beta": 118.14}, "sites": [["Ag", "4e", 0.0109, 0.1094, 0.3932], ["Ag", "4e", 0.2572, 0.5299, 0.7519], ["Si", "4e", 0.3441, 0.6547, 0.4992], ["S", "4e", 0.0582, 0.7493, 0.3481], ["S", "4e", 0.3483, 0.1704, 0.0204], ["S", "4e", 0.3896, 0.7024, 0.1494]], "relaxed_in": "r²SCAN", "starting_structure": "a calculated one from the Materials Project"}, "values": {"formation_energy_with_its_atom_put_in_its_element_eV": null, "element_as": null, "change_of_net_moment_muB": null}, "ground_state": {"method": "r²SCAN", "program": "dft", "energy_above_hull_meV_per_atom": 3, "magnetic_order": "none"}, "notes_on_the_results": {"notes": ["Its energy isn't settled. Of the 71 atoms over 5.0 Å away, it moves 1 by more than the 0.5 Å that is allowed. The largest such move is Ag's 0.55 Å, so the supercell may be too small for it, or the crystal unstable. In a supercell of 96 atoms that repeats every 13.3 Å, the calculation gave 1.88 eV for the vacancy on S3, against orthorhombic S₈ (space group Fddd). A lone vacancy's energy in this crystal may be very different, so nothing here counts as a value. A learned potential (PET-OMat) gave DFT its first guess.", "The remaining notes are on the crystal's structure and ground state.", "Learned potentials relaxed some other structures of this formula and put them higher, and DFT didn't calculate them, so one may still be lower."]}, "run_times": {"this_property": ["The learned potential PET-OMat, relaxations of a supercell with a vacancy (95 atoms, 3 defect positions): 3.0 min on 16 vCPUs (Intel Xeon).", "r²SCAN relaxation in a fixed cell, 12 runs (4 k-points): from 51 s (95 atoms, 5 steps) to 2.8 min (95 atoms, 18 steps) on 16 vCPUs (AMD EPYC), summing to 18 min.", "r²SCAN single point, 27 runs (95 atoms): from 28 s (4 k-points) to 97 s (4 k-points, spin-polarised) on 16 vCPUs (AMD EPYC), summing to 27 min.", "r²SCAN single point, 2 runs (24 atoms): 14 s (16 k-points) and 21 s (32 k-points) on 4 vCPUs (AMD EPYC).", "Together these used 13 vCPU-hours.", "Its runs, timed or not, include those on the perfect crystal, but not any shared ones behind its element's energy."]}}